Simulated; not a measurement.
{"formula": "CsTlUBr6", "space_group": "P-31c", "property": "refractive index and optical absorption", "method": {"name": "r²SCAN+U by independent particles, moved to HSE06's gap, without excitons, local fields, phonons or spin–orbit coupling", "program": "dft", "known_error": "We have no test on magnets, and in our tests on 54 other crystals with direct gaps over 1.2 eV, it missed the refractive index measured below the gap by 3% on average."}, "notes": ["In a magnet one shift for all transitions is crude, and those within an ion's own shell, which colour many such crystals, are missing. With Tl and uranium, spin–orbit coupling could lower the edge by anything from almost nothing to about 1.2 eV, and no value from this spectrum is corrected for that. If p, d or f levels of Tl and uranium form a band edge, spin–orbit coupling mixes them, which can brighten a weak or forbidden transition, though not one that parity forbids, and can shrink the spread between polarisations. r²SCAN+U misplaces the f levels of uranium, so the transitions from or to them are unreliable.", "Spin–orbit coupling, which is left out, splits a partly filled f shell, and may change the gap and this spectrum markedly.", "The onsets share the error of HSE06's gap. We have no test on such magnets, and in our tests on four magnetic dioxides of actinides HSE06 missed the measured gap by 0.3 eV on average.", "The remaining notes are on the crystal's structure and ground state.", "The ground state's moments on uranium are the spins alone, without the orbital moments that spin–orbit coupling brings. The real moments on uranium, and their order, may be quite different, or they may vanish.", "In our tests on UO₂, CeO₂ and CeF₃, the gap in r²SCAN+U was about 1 to 3 eV too narrow (against the measured gaps in Chen and Kaltsoyannis, J. Phys. Chem. C 126, 11426, 2022; Lukens et al., Chemical Science, 2023; and Itoh et al., Journal of Luminescence, 2009).", "With spin–orbit coupling a gap in r²SCAN+U is usually too narrow, so it needn't be nearer the real one than the gap without.", "r²SCAN+U can choose the wrong magnetic order, or give one to a crystal that really has none."], "caution": "Some of these results are doubtful; see the notes after them.", "structure": {"cell": {"a": 8.172, "c": 14.383}, "sites": [["Cs", "2b", 0, 0, 0], ["Tl", "2c", "1/3", "2/3", 0.25], ["U", "2d", "2/3", "1/3", 0.25], ["Br", "12i", 0.0477, 0.3973, 0.6364]], "relaxed_in": "r²SCAN+U (U = 1 eV on uranium)", "starting_structure": "a calculated one from the Alexandria database"}, "values": {"refractive_index_at_long_wavelengths": 1.72, "electronic_permittivity": 2.97, "refractive_index_at_589_nm": 1.77, "refractive_index_at_589_nm_by_polarisation": {"across c": 1.78, "along c": 1.73}, "birefringence_at_long_wavelengths": 0.039, "birefringence_at_589_nm": 0.047, "abbe_number": 24, "onset_of_direct_absorption_at_1_per_μm_eV": 3.7, "onset_above_band_gap_eV": 0.73, "onset_of_direct_absorption_at_10_per_μm_eV": 4.06, "direct_absorption_at_589_nm_per_μm": 0, "efficiency_of_an_ideal_solar_cell_0.5_μm_thick_by_direct_absorption_percent": 1.3}, "ground_state": {"method": "r²SCAN+U", "program": "dft", "energy_above_hull_meV_per_atom": 40, "magnetic_order": "ferromagnetic", "kind_of_order_is_decided_in_this_method": false}, "notes_on_the_results": {"notes": ["Every transition is moved up by 1.26 eV, which makes the least direct gap 2.99 eV, as in HSE06. That is also its band gap, to within 0.02 eV.", "The transition across r²SCAN+U's least direct gap, at Γ, is forbidden or nearly so: its Kane energy 2|p|²/m is under 0.01 eV. The first transition at that point whose mean Kane energy is 1 eV or more lies 2.40 eV higher.", "Direct absorption that is under 1 per μm, but can still matter in a thick piece, begins at the least direct gap of 2.99 eV.", "Some polarisation reaches 1 per μm at 3.05 eV, but from 3.09 to 3.69 eV none does, and only at 3.97 eV do they all. By axis, it is first reached at 3.05 eV across c and 3.97 eV along c. In between, the strongest absorption falls back to 0.00 per μm, at 3.41 eV.", "Up to 10 eV, the mean ε₂, smoothed by 0.1 eV, has 6 peaks, of which the lowest in energy and the most prominent are 0.57 at 4.1 eV, 1.9 at 5.5 eV, 1.9 at 6.1 eV and 4.8 at 7.3 eV.", "Sunlight (AM1.5G) offers 2.0 mA/cm² above the band gap of 2.97 eV, of which a film 500 nm thick on a mirror, with no reflection at its front, absorbs 0.5. With only the radiative loss of a perfect absorber with that gap, a film's efficiency would be 1.3%.", "A weaker band lies below the main absorption, and the onset at 1 per μm may be either's.", "The remaining notes are on the crystal's structure and ground state.", "The magnetic order is undecided, since the lowest states are too close to rank with confidence. The spins lie 8.2 Å or more apart and hardly couple, so they would be paramagnetic at all but the lowest temperatures."]}, "run_times": {"this_property": ["HSE06 single point with band energies, 2 runs (18 atoms, 12 k-points, bands at 3 k-points, spin-polarised): 4.7 to 5.3 min each on 32 vCPUs (Intel Xeon).", "PBEsol+U single point, 2 runs (18 atoms, 4 k-points, spin-polarised): 20 to 22 s each on 4 vCPUs (Intel Xeon).", "PBEsol+U search for the lowest filling of the orbitals (18 atoms, 4 k-points, spin-polarised, light settings): 76 s on 4 vCPUs (Intel Xeon).", "r²SCAN+U single point with independent-particle optics, 2 runs (18 atoms, 75 k-points, spin-polarised): 80 s (1 k-point for the optics, 66 empty bands) and 31 min (160 empty bands, k·p interpolation between the k-points) on 16 vCPUs (Intel Xeon).", "Together these used 14 vCPU-hours."]}}